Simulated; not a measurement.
{"film": "amorphous In–Ge oxide (In:Ge = 5:1)", "atoms_in_a_cell": {"In": 50, "Ge": 10, "O": 95}, "method": "Plane-wave PAW calculations in our DFT code, on periodic amorphous cells of 52 to 72 metal atoms, which a learned potential quenched and r²SCAN relaxed. The other methods are single points there, and the nuclei are at rest. DD-PBE0 has 1/ε∞ of exact exchange, and HISS is a double range-separated hybrid. DD-RSH-CAM has Thomas and Fermi's range here, counting any filled outer d shells, which isn't fitted to ε(q) as the published method's is. In the gaps that share is 0.26 and that range 1.27 Å⁻¹, while for ε∞ DD-PBE0's share is 1.11 over r²SCAN's ε∞ of the cell. The structures are from the one k-point (¼, ¼, ¼), and the levels and masses from a 2×2×2 mesh that includes Γ. Permittivities are by perturbation theory, with the field on a shifted 2×2×2 mesh in r²SCAN, and at that one k-point in DD-PBE0, which lowered a hybrid's ε∞ by 1% in a cell of InGaZnO₄. The middle of the smooth cutoff is at 540 eV, or 510 in the hybrids and 570 in TASK, and the ageing's trials were at 330.", "film's_making": "The film is modelled by 6 cubic and periodic cells of 155 atoms, with no surface and no hydrogen of their own. They're fully oxidised (In at +3, Ge at +4), so no cation dopes them, and they have no carriers. A learned potential cooled each from a melt, at 30 K/ps from 1,900 to 700 K, at no pressure. Its cations began mixed at random, and cells so small can't show whether they would separate. 1 more of this film's cells was dropped for beginning to crystallise. r²SCAN relaxed the cells to zero pressure, though a cube keeps a shear stress, mostly of 1 to 2 GPa, and aged them: it put a vacancy (neutral, and +2) or a proton at each O, or a hydride beside each metal atom, relaxed, undid that and relaxed again, and kept forms that were over 0.04 eV lower with no O–O or metal–metal bond. A wider search can still find lower ones. A sputtered or ALD film isn't made so, and its structure may differ.", "definitions": "The gap is from the highest filled level to the lowest empty one. The former is a localised tail state, so it isn't a Tauc gap. An edge's zero is the electrostatic potential within 0.5 Å of the O nuclei, less the free atom's, as a mean. It depends on the PAW datasets, so only changes between films in one method mean anything. Those aren't band offsets, since the zero moves with O's neighbours, as a core level does. The mass is the mean of three at the conduction band's minimum, with no carriers. The ions' part is harmonic and at fixed strain, and one soft mode can raise it greatly, so a film's is its cells' median. A metal atom is bonded to each O within 2.65 Å for In and 2.35 Å for Ge. The number of atoms that a state is spread over is the inverse of the sum of their shares' squares. Bragg strength is the mean of the three largest |⟨exp(ik·r)⟩|², and crystal-like atoms are counted by Steinhardt's q₆, each for the more ordered of the cations and the anions. A cell that passed 0.35 or 25% was dropped.", "known_errors": "The following tests are of the same methods in amorphous In–Ga–Zn oxides, and not in this film. In one cell of InGaZnO₄, Γ alone gave gaps within 0.05 eV (1.1%) of this mesh's in r²SCAN, TASK, HSE06, PBE0, DD-RSH-CAM and G₀W₀, and finer meshes raised r²SCAN's ε∞ by 0.4%. G₀W₀'s gap there, at Γ, was 21% wider from HSE06 than from r²SCAN. Before any ageing, eight cells of InGaZnO₄ that were three times as large had mean gaps at Γ 11 ± 4% narrower in r²SCAN and 7 ± 2% in HSE06 than eight of 168 atoms (with standard errors). So the gap isn't converged in size, probably since a larger cell holds a deeper tail state. In r²SCAN those cells were 1.3 ± 0.8% denser, and their mean bonds 0.1 to 0.2% longer. For ten cells drawn at random across the films, r²SCAN in VASP (at 600 eV, with its own PAW datasets) gave gaps at Γ 1.2 to 2.7% narrower than our DFT code's, and pressures of 0.8 to 1.1 GPa, which our DFT code's stiffnesses turn into 0.8 to 1.2% more volume. With harder datasets, at 750 eV and Γ alone, one of them had −0.6 GPa.", "lab_check": "Measured amorphous oxides with Sn, Si or Mg were compared with the nearest of our films, or with a mean of two. Films with W, Al, Hf or any other added cation weren't checked, nor were any masses, edges or permittivities. Four densities, of In–Si and In–Sn oxides, were 7.2% off in r²SCAN (root mean square), and their changes by 60% of the measured ones, which misses our bars of 5 and 50%. In–Si's three were 5 to 9% too high and In–Sn's 4% too low, but they were measured in different ways. With no bar set, ours were 16 and 21% denser than an ALD Sn–Zn oxide and SnO₂ from solution. The peaks of nine In–O, Sn–O and Zn–O bond lengths were 0.8% off (root mean square), within our bar of 2%. Against six measured gaps of oxides with Sn or Mg, HSE06's were 17 to 45% too narrow (31% on average), which misses our bar of 15%, r²SCAN's 63% and TASK's 36%, while DD-RSH-CAM's were on average 18% too wide. HISS's and DD-PBE0's were 12 and 15% off, either way (root mean squares). No method gave the changes from film to film better than guessing none, though the papers' ways of reading a gap differ by about as much as their films do. A measured gap is an extrapolated onset, which leaves out the tail states that set these.", "cell": 1, "structure_in_r²SCAN": {"cube's_side_Å": 12.6185, "positions_Å": ["In 3.713 4.503 10.315", "In 11.776 2.153 10.603", "In 6.315 1.227 1.799", "In 9.207 1.805 12.508", "In 10.724 8.145 7.336", "In 2.868 6.314 3.400", "In 1.407 9.028 6.942", "In 3.621 0.579 5.296", "In 2.887 2.286 12.554", "In 9.103 7.830 10.188", "In 5.952 5.797 5.570", "In 4.595 8.367 0.301", "In 6.514 6.702 8.864", "In 9.283 0.450 3.334", "In 6.155 7.893 3.103", "In 8.868 11.220 6.893", "In 7.406 4.431 11.303", "In 11.584 10.896 5.231", "In 7.945 6.784 0.645", "In 11.748 12.029 8.279", "In 10.714 5.013 12.217", "In 2.694 3.973 6.515", "In 2.522 1.783 8.881", "In 7.535 10.396 0.945", "In 4.846 9.586 6.897", "In 9.639 3.644 5.687", "In 12.390 1.406 4.768", "In 8.924 1.472 8.590", "In 12.108 8.752 11.023", "In 9.948 5.037 8.567", "In 2.016 3.155 3.449", "In 2.231 12.352 2.271", "In 1.927 6.226 0.003", "In 5.920 3.403 8.041", "In 11.188 7.760 1.167", "In 6.949 1.405 5.264", "In 6.301 10.294 10.337", "In 6.017 11.085 4.112", "In 1.104 12.135 11.560", "In 5.063 5.088 1.165", "In 11.219 11.291 1.376", "In 9.936 11.378 10.875", "In 12.470 5.567 6.001", "In 5.688 1.784 10.904", "In 9.303 9.665 3.594", "In 9.659 6.576 4.296", "In 12.436 1.740 1.274", "In 0.309 5.838 9.474", "In 5.781 0.142 7.799", "In 8.028 4.011 2.368", "Ge 2.294 9.021 10.415", "Ge 7.773 8.279 6.299", "Ge 12.378 5.091 2.691", "Ge 3.395 6.468 7.787", "Ge 2.539 11.382 8.359", "Ge 4.964 3.243 3.739", "Ge 3.456 9.706 3.532", "Ge 12.432 2.778 7.633", "Ge 4.729 11.940 12.448", "Ge 0.666 9.133 3.401", "O 4.924 10.153 11.949", "O 8.989 3.384 7.684", "O 6.923 5.980 2.282", "O 11.885 12.338 10.388", "O 10.428 9.459 10.037", "O 9.533 12.024 8.834", "O 6.733 5.185 7.424", "O 11.239 1.592 8.223", "O 9.207 11.150 2.056", "O 6.112 7.853 7.038", "O 2.011 1.881 1.774", "O 6.728 1.591 9.071", "O 11.772 5.963 4.079", "O 12.531 3.306 2.958", "O 0.287 7.834 2.340", "O 1.631 4.929 4.843", "O 11.281 4.487 10.334", "O 2.990 10.599 6.765", "O 3.615 2.272 10.612", "O 6.283 3.849 4.718", "O 9.490 7.801 2.491", "O 3.305 10.037 9.404", "O 0.841 10.739 8.129", "O 11.177 5.559 1.529", "O 8.735 4.635 0.382", "O 8.437 1.869 1.880", "O 7.202 0.100 3.573", "O 7.508 7.140 4.915", "O 3.720 3.482 8.301", "O 11.373 0.724 2.995", "O 5.394 12.157 5.766", "O 9.689 7.096 12.144", "O 3.479 0.293 7.646", "O 4.064 5.568 6.437", "O 1.847 10.295 2.708", "O 0.687 2.714 9.271", "O 4.805 9.424 4.769", "O 1.040 8.066 9.548", "O 5.780 3.943 10.103", "O 7.421 9.983 6.015", "O 3.054 7.913 11.546", "O 5.905 10.753 8.351", "O 5.518 1.972 6.629", "O 10.802 10.279 7.145", "O 1.792 5.237 10.783", "O 11.182 9.609 0.152", "O 6.701 8.446 0.836", "O 11.100 2.845 0.096", "O 7.857 0.392 6.963", "O 1.365 2.332 6.831", "O 4.839 6.589 3.988", "O 10.926 6.907 9.119", "O 3.631 6.707 1.284", "O 3.242 8.110 7.303", "O 11.631 10.111 3.176", "O 9.219 4.621 3.871", "O 11.696 3.052 5.839", "O 2.361 8.280 3.996", "O 6.229 5.912 12.214", "O 9.658 8.453 5.355", "O 3.772 4.271 2.873", "O 5.422 12.316 10.834", "O 12.526 6.954 12.119", "O 4.789 1.266 0.276", "O 3.833 11.554 3.564", "O 6.018 11.833 1.128", "O 1.849 5.631 7.869", "O 8.670 7.939 7.798", "O 8.020 10.699 11.531", "O 2.995 12.008 0.246", "O 7.234 9.692 3.135", "O 2.083 12.499 9.708", "O 4.399 6.318 9.227", "O 12.137 12.584 6.200", "O 9.600 11.450 4.817", "O 1.171 10.023 11.356", "O 1.744 0.854 4.176", "O 5.020 1.485 3.540", "O 7.027 8.284 10.135", "O 10.194 5.701 6.330", "O 3.580 4.292 12.498", "O 10.210 12.587 12.592", "O 9.654 2.030 10.474", "O 12.084 4.553 7.843", "O 3.514 2.801 4.969", "O 0.882 1.674 11.920", "O 7.255 2.457 12.069", "O 12.602 7.500 6.793", "O 4.518 9.173 2.237", "O 8.888 1.957 4.779", "O 6.036 3.369 2.083", "O 1.389 5.343 2.030", "O 8.315 5.733 9.846", "O 0.407 12.262 1.049", "O 0.543 9.611 5.124"], "greatest_shear_stress_from_being_held_cubic_GPa": 1.0}, "network_in_r²SCAN": {"percent_of_atoms_by_their_number_of_bonds": {"In": {"5": 38, "6": 56, "7": 6}, "Ge": {"4": 30, "5": 70}, "O": {"2": 2, "3": 47, "4": 51}}, "bonds'_quartiles_Å": {"In–O": [2.112, 2.164, 2.25], "Ge–O": [1.766, 1.802, 1.866]}, "percent_of_linked_polyhedra_that_share": {"a corner": 68, "an edge": 31, "a face": 1}, "radius_of_a_cell's_widest_void_to_the_nuclei_Å": 2.4, "Bragg_strength": 0.25, "percent_of_crystal-like_atoms": 2, "mean_Bader_charges_e": {"In": 1.95, "Ge": 2.47, "O": -1.29}}, "edge_states_in_HSE06": {"highest_filled": {"atoms_that_it_is_spread_over": 7, "percent_on": {"In": 5, "Ge": 0, "O": 95}}, "lowest_empty": {"atoms_that_it_is_spread_over": 138, "percent_on": {"In": 43, "Ge": 4, "O": 53}}}, "warnings_on_these_values": ["permittivities: soft_polar_mode", "DD-PBE0's ε∞: coarse_field_mesh"], "values": {"gap, in eV": {"r²SCAN": 1.35, "TASK": 2.28, "HSE06": 2.33, "HISS": 3.3, "DD-PBE0": 3.12, "DD-RSH-CAM": 3.85}, "valence edge against a reference at the O atoms, in eV": {"r²SCAN": -10.45, "TASK": -10.99, "HSE06": -11.18, "HISS": -12.23, "DD-PBE0": -11.66, "DD-RSH-CAM": -12.41}, "conduction edge against a reference at the O atoms, in eV": {"r²SCAN": -9.11, "TASK": -8.71, "HSE06": -8.85, "HISS": -8.93, "DD-PBE0": -8.55, "DD-RSH-CAM": -8.56}, "electron's effective mass, in m₀": {"r²SCAN": 0.207, "TASK": 0.254, "HSE06": 0.226}, "optical permittivity ε∞": {"r²SCAN": 4.32, "DD-PBE0": 3.91}, "ions' part of the static permittivity": {"r²SCAN": 11.5}, "density, in g/cm³": {"r²SCAN": 6.6}, "mean In–O bond, in Å": {"r²SCAN": 2.196}, "mean Ge–O bond, in Å": {"r²SCAN": 1.83}, "mean number of bonds of In": {"r²SCAN": 5.68}, "mean number of bonds of Ge": {"r²SCAN": 4.7}, "mean number of bonds of O": {"r²SCAN": 3.48}}, "ageing_in_r²SCAN": {"trials": 345, "distinct_lower_forms_found,_summed_over_their_rounds": 0, "lower_forms_taken": 0, "each_cell's_fall_in_energy_eV": [0.0], "like_trials_afterwards_at_random_sites": 24, "falls_of_over_0.04_eV_in_those": []}, "note_on_the_runs": "A run of the ageing, or of its test, holds up to about 50 relaxations, of which only the longest gives the steps and atoms below. A figure in a warning there is one run's.", "run_times": ["anneals by molecular dynamics, and relaxations with a learned potential, and not DFT, 3 runs (155 atoms): 117 to 1,089 s each on one shared H100.", "r²SCAN relaxation of the atoms and the volume, in our DFT code (155 atoms): 138 s on 16 vCPUs (Intel Xeon).", "rough r²SCAN relaxations that age the cell, in our DFT code, 115 runs (154 to 156 atoms): 190 to 1,229 s each on 8 vCPUs (AMD EPYC, Intel Xeon).", "permittivities by perturbation theory, in r²SCAN and then DD-PBE0, in our DFT code (155 atoms): 75 s on one H100.", "single points in r²SCAN, TASK, HSE06, HISS, DD-PBE0, DD-RSH-CAM, with the search for lower states, in our DFT code (155 atoms): 158 s on one H100.", "effective masses by perturbation theory, in r²SCAN, TASK and HSE06, in our DFT code (155 atoms): 21 s on one H100.", "r²SCAN relaxations that test the cell's ageing, in our DFT code (156 atoms): 2,001 s on 16 vCPUs (AMD EPYC)."]}